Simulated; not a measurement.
{"formula": "AuSn", "space_group": "P6_3/mmc", "property": "relaxed structure and ground state", "method": {"name": "RPBE", "program": "dft", "in_general": "The crystal is relaxed with density functional theory in a plane-wave PAW code, using RPBE, a GGA functional, with spin. DFT starts from a learned potential's guess (PET-MAD or PET-OMat) where that lies near the starting structure, and from the starting structure too where the guess goes far. A few collinear magnetic orders are tried wherever a moment survives, and the relaxation keeps the starting symmetry unless such an order lowers it. All this is at 0 K, for perfectly ordered crystals, without zero-point energy, spin–orbit coupling, a Hubbard U or long-range dispersion forces."}, "values": {"volume_Å3_per_atom": 24.65, "density_g_per_cm3": 10.63, "formation_energy_eV_per_atom": -0.167, "band_gap_eV": 0.0, "magnetic_order": "none"}, "structure": {"cell": {"a": 4.461, "c": 5.721}, "sites": [["Au", "2a", 0, 0, 0], ["Sn", "2c", "1/3", "2/3", 0.25]], "relaxed_in": "RPBE", "starting_structure": "a measured one from the Crystallography Open Database", "before_relaxation": {"space_group": "P6_3/mmc", "cell": {"a": 4.323, "c": 5.523}, "sites": [["Au", "2a", 0, 0, 0], ["Sn", "2c", "1/3", "2/3", 0.25]]}}, "measured": ["Measured at an unlisted temperature: a = 4.323 Å and c = 5.523 Å (Zeitschrift für Physikalische Chemie, Abteilung B: Chemie der Elementarprozesse, Aufbau der Materie 14, 91, 1931; COD 1510301). Cells that old were often given in kX units, and so may be 0.2% too short. The relaxed volume is 10.3% larger."], "notes_on_the_results": {"notes": ["Relaxed AuSn: space group P6_3/mmc, 4 atoms in the primitive cell, 24.65 Å³ per atom, 10.63 g/cm³", "Neighbours: Au has 2 Au at 2.86 Å and 6 Sn at 2.95 Å. Sn has 6 Au at 2.95 Å. The shortest Sn–Sn distance is 3.85 Å.", "Formation energy: −0.167 eV per atom, from fcc Au (space group Fm-3m) and grey Sn (space group Fd-3m).", "Magnetism: no moments. No lower state came from starting with parallel spins.", "Band gap (RPBE): none, so it is a metal. The density of states at the Fermi level, averaged over about 0.1 eV, is 0.35 per eV per atom."]}, "run_times": {"this_calculation": ["RPBE single point, 4 runs (4 atoms): from 5 s (108 k-points, spin-polarised) to 6 s (384 k-points, spin-polarised, light settings) on 4 vCPUs (AMD EPYC), summing to 21 s.", "RPBE relaxation, 2 runs (4 atoms, 6 steps): 8 s (567 k-points) and 21 s (2,700 k-points) on 4 vCPUs (AMD EPYC).", "RPBE single point with band energies (4 atoms, 567 k-points, bands at 201 k-points): 13 s on 4 vCPUs (AMD EPYC).", "Together these used 4.2 vCPU-minutes."]}}